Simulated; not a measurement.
{"material": "amorphous SiO₂/largely crystalline HfO₂ with an oxide layer of 75% Zr and 25% Mg", "family": "dipole layers between amorphous silica and largely crystalline hafnia", "design": {"dopant": "Mg", "codopant": "Zr", "share": 75}, "added_cations_1e14_per_cm2": {"Mg": 1.81, "Zr": 5.44}, "method": "Learned potentials made this structure. NEP89 quenched the two films, and PET-MAD relaxed them, and then, with every mass set to 25 u, melted the middle of the stack at 5000 K, held it at 3200 K for 4.5 ps, cooled it to 1400 K in 9 ps and then to 100 K, and relaxed it. r²SCAN at 500 eV (PAW, Γ point, dipole correction) then relaxed it for up to 12 steps, towards 0.12 eV/Å. Atoms tagged 0 stayed where the potentials put them, and those tagged 2 moved as one body. The undoped stacks' and crystalline oxides' values were calculated beforehand in the DFT code, with the same PAW files. A threshold shift is the vacuum step of a blank, which is the same stack with a layer of HfO₂, less this stack's.", "check_against_measurements": "This method missed its check: for six elements, differences between mean shifts were 0.32 V off, where 0.25 was allowed and predicting no change gives 0.44. That supports a large change's direction, and not its size. The other quantities are unchecked. No measured shift was compared for Zr.", "limits": "There is no silicon channel, gate metal or fixed charge, and the layer was put at the interface by hand. The potentials have no explicit long-range electrostatics. PET-MAD's energies favour large dipoles more than r²SCAN's do, so it probably exaggerates differences between layers. The slab's free faces can set its gap. The melt's height is fixed by an assumed volume for each oxide, which the added thickness mostly repeats.", "note": "This is one small glass. Its step scatters from glass to glass by 0.6 to 1.2 V, depending on the layer, so only the mean of many is a prediction. A state's shares are as the DFT code divides it among the atoms, and another division would give other shares.", "zero_of_the_shifts": "The blank only adds HfO₂ to HfO₂, which should shift nothing, yet its vacuum step lies 0.26 ± 0.05 V from that of the stack with no layer, for an unknown cause. So the zero of these shifts is unsure by about that much, and those from the blank were mostly more negative than the measured ones. This layer's mean shift is negative from the blank and positive from the stack with no layer, so the calculation doesn't show which way it moves a threshold.", "threshold_shift_of_all_cells_V": {"mean": -0.092, "standard_error": 0.061, "cells": 128, "mean_from_the_stack_with_no_layer": 0.173}, "r2SCAN": {"vacuum_step_hafnia_less_silica_eV": -1.077, "slab_gap_eV": 4.161, "highest_filled_state_shares": {"Si": 0.0, "O": 0.96, "Hf": 0.04, "Zr": 0.0, "Mg": 0.0}, "lowest_empty_state_shares": {"Si": 0.0, "O": 0.35, "Hf": 0.1, "Zr": 0.54, "Mg": 0.01}, "threshold_shift_V": -0.524, "largest_force_left_eV_per_angstrom": 0.07, "dopants": {"Mg": {"effective_coordination_number": 4.59, "oxygen_bond_angstrom": 2.037, "share_of_its_oxygens_on_Si": 0.4, "share_of_its_oxygens_on_Hf": 0.4}, "Zr": {"effective_coordination_number": 5.7, "oxygen_bond_angstrom": 2.112, "share_of_its_oxygens_on_Si": 0.36, "share_of_its_oxygens_on_Hf": 0.61}}, "Si_O_Si_bridges": 43, "oxygens_on_one_Si": 10, "O_O_bonds": 0}, "structure_from_the_learned_potentials": {"cell_angstrom": [10.5, 10.5, 29.0], "elements": "Si Si Si Si O Si O O O O O O O O Si O Si O O O O Si Si O Si O Si Si O Si O Si O O Si O O Si Si O Si O O O Si O Si O O O O O O O O Si O O O Si O O O O O O Si O O O Si O O O O Hf Hf Hf O O Hf O Hf O Hf O O Hf O O Hf Hf O O Hf Hf O O Hf Hf O O O O Hf O O Hf O Hf O O Hf O O O O O O O Hf O O O O Hf Hf O O O O O Hf Hf O O O O O O O O Hf Hf Zr O Zr Zr Mg O O O O Mg O O Zr O Zr O O O O Zr O O", "tags": "1011010101001010100110011001000000101001000111001101111100101101010111101222222221111221111221211111112211122121212122121112112122111222121222221111111111111111111111", "positions_angstrom": [[5.492, 1.251, 11.3], [0.029, 0.477, 6.481], [2.866, 1.485, 12.889], [2.025, 2.365, 10.124], [0.359, 4.674, 5.842], [9.745, 2.812, 11.123], [9.82, 3.483, 7.864], [9.43, 1.315, 11.618], [0.684, 6.24, 8.052], [6.905, 0.669, 11.884], [0.181, 1.954, 5.83], [3.672, 9.9, 8.133], [9.617, 7.527, 10.257], [10.15, 7.222, 5.853], [4.636, 3.786, 9.787], [7.643, 7.976, 5.931], [10.268, 6.267, 9.436], [6.54, 6.491, 7.729], [8.519, 3.264, 5.561], [5.096, 0.254, 10.079], [0.802, 7.921, 12.237], [5.299, 6.483, 8.741], [2.772, 0.63, 7.532], [2.416, 2.74, 13.857], [8.353, 0.155, 11.394], [7.267, 3.893, 7.783], [9.726, 9.904, 9.002], [1.523, 6.378, 11.977], [4.418, 3.445, 8.233], [9.18, 8.419, 6.358], [9.658, 9.838, 5.682], [4.358, 3.107, 6.662], [4.987, 6.878, 5.65], [2.139, 1.494, 8.76], [7.678, 4.42, 14.912], [1.559, 10.446, 6.69], [2.28, 0.295, 13.813], [0.732, 6.16, 6.422], [6.57, 6.749, 6.141], [5.152, 8.011, 9.357], [3.713, 6.039, 6.313], [9.44, 8.628, 7.977], [3.912, 6.239, 7.917], [5.57, 2.736, 10.619], [4.315, 9.382, 9.679], [3.095, 6.648, 11.718], [8.556, 4.02, 8.738], [9.779, 0.637, 7.926], [4.486, 1.352, 12.592], [9.182, 4.984, 14.476], [2.232, 6.563, 5.92], [0.529, 2.923, 10.155], [5.313, 5.279, 9.853], [9.089, 9.37, 12.146], [8.494, 3.273, 10.173], [10.229, 8.621, 11.248], [7.074, 5.351, 5.49], [8.817, 5.601, 9.061], [10.067, 3.586, 12.474], [9.993, 3.36, 6.253], [0.792, 5.759, 10.644], [2.186, 1.418, 11.425], [3.708, 4.437, 5.965], [0.379, 9.669, 10.126], [3.584, 1.677, 6.573], [1.427, 5.576, 13.363], [7.146, 3.866, 6.159], [3.104, 3.579, 10.329], [3.647, 9.043, 11.201], [8.344, 10.209, 9.831], [3.752, 7.951, 12.489], [5.812, 2.971, 5.928], [4.651, 3.177, 16.014], [0.739, 6.71, 23.457], [7.743, 6.71, 23.45], [4.242, 0.091, 21.979], [5.991, 2.756, 23.08], [7.742, 0.093, 21.981], [5.992, 4.226, 21.687], [9.494, 6.755, 21.494], [9.491, 2.755, 23.086], [0.966, 10.173, 15.922], [4.199, 9.638, 17.727], [7.79, 0.37, 19.892], [0.614, 9.646, 17.924], [5.993, 6.754, 21.494], [9.492, 4.227, 21.696], [4.178, 4.153, 17.613], [5.857, 5.264, 18.105], [4.299, 8.1, 19.137], [7.478, 9.151, 16.99], [7.742, 5.341, 21.977], [7.738, 3.903, 23.507], [0.908, 5.521, 19.783], [0.742, 5.343, 21.982], [7.765, 4.292, 18.305], [5.549, 8.441, 16.572], [7.771, 5.693, 19.855], [0.756, 4.284, 18.116], [2.527, 1.709, 19.354], [2.895, 8.067, 13.921], [7.618, 0.285, 15.836], [2.488, 1.507, 21.497], [2.491, 9.479, 21.696], [9.48, 1.683, 19.414], [0.714, 0.294, 19.793], [0.687, 8.095, 19.369], [0.74, 0.093, 21.982], [5.994, 1.503, 21.497], [5.835, 6.786, 19.424], [2.488, 6.758, 21.499], [0.784, 2.835, 19.575], [4.242, 5.342, 21.978], [4.106, 5.669, 19.917], [4.243, 6.708, 23.452], [7.754, 7.673, 15.524], [9.491, 9.478, 21.691], [4.242, 3.901, 23.505], [4.31, 2.816, 19.138], [5.992, 9.476, 21.69], [6.143, 1.514, 19.406], [9.587, 0.49, 17.767], [9.577, 5.765, 17.974], [0.741, 1.461, 23.457], [9.464, 3.161, 17.793], [9.31, 7.208, 19.341], [2.492, 2.755, 23.082], [7.758, 5.06, 16.411], [7.74, 9.152, 23.507], [0.738, 9.153, 23.508], [9.465, 8.321, 17.45], [2.275, 2.927, 17.494], [2.483, 6.921, 19.316], [2.49, 8.006, 23.084], [4.242, 9.15, 23.506], [0.742, 3.903, 23.51], [7.42, 8.051, 18.899], [7.742, 1.46, 23.456], [2.417, 0.311, 17.86], [4.241, 1.459, 23.451], [2.492, 4.228, 21.693], [9.491, 1.506, 21.5], [5.992, 8.004, 23.08], [9.491, 8.004, 23.08], [0.544, 3.905, 14.149], [4.168, 0.493, 16.02], [2.27, 6.706, 15.763], [5.946, 1.607, 16.031], [9.097, 1.672, 16.16], [0.314, 2.314, 15.412], [6.607, 2.604, 17.66], [4.237, 0.325, 19.754], [7.553, 2.808, 15.03], [1.257, 9.138, 14.188], [6.014, 0.112, 17.851], [4.165, 6.102, 15.634], [9.455, 6.545, 15.969], [0.446, 7.59, 15.177], [2.13, 1.275, 15.747], [6.55, 5.288, 14.168], [7.768, 2.899, 19.796], [2.575, 5.546, 17.762], [5.259, 7.765, 13.077], [5.773, 7.008, 14.86], [2.411, 8.145, 17.317], [0.818, 5.133, 16.02]]}, "structure_after_r2SCAN": {"cell_angstrom": [10.5, 10.5, 29.0], "elements": "Si Si Si Si O Si O O O O O O O O Si O Si O O O O Si Si O Si O Si Si O Si O Si O O Si O O Si Si O Si O O O Si O Si O O O O O O O O Si O O O Si O O O O O O Si O O O Si O O O O Hf Hf Hf O O Hf O Hf O Hf O O Hf O O Hf Hf O O Hf Hf O O Hf Hf O O O O Hf O O Hf O Hf O O Hf O O O O O O O Hf O O O O Hf Hf O O O O O Hf Hf O O O O O O O O Hf Hf Zr O Zr Zr Mg O O O O Mg O O Zr O Zr O O O O Zr O O", "tags": "1011010101001010100110011001000000101001000111001101111100101101010111101222222221111221111221211111112211122121212122121112112122111222121222221111111111111111111111", "positions_angstrom": [[5.578, 1.256, 11.224], [0.029, 0.477, 6.481], [2.94, 1.492, 12.732], [2.046, 2.419, 10.065], [0.359, 4.674, 5.842], [9.765, 2.796, 11.028], [9.82, 3.483, 7.864], [9.523, 1.307, 11.586], [0.684, 6.24, 8.052], [6.979, 0.713, 11.87], [0.181, 1.954, 5.83], [3.672, 9.9, 8.133], [9.606, 7.511, 10.253], [10.15, 7.222, 5.853], [4.658, 3.804, 9.776], [7.643, 7.976, 5.931], [10.267, 6.266, 9.422], [6.54, 6.491, 7.729], [8.519, 3.264, 5.561], [5.229, 0.235, 10.013], [0.887, 7.928, 12.119], [5.299, 6.483, 8.741], [2.772, 0.63, 7.532], [2.458, 2.753, 13.661], [8.417, 0.161, 11.404], [7.267, 3.893, 7.783], [9.726, 9.904, 9.002], [1.628, 6.41, 11.838], [4.418, 3.445, 8.233], [9.18, 8.419, 6.358], [9.658, 9.838, 5.682], [4.358, 3.107, 6.662], [4.987, 6.878, 5.65], [2.139, 1.494, 8.76], [7.681, 4.494, 14.445], [1.559, 10.446, 6.69], [2.335, 0.284, 13.593], [0.732, 6.16, 6.422], [6.57, 6.749, 6.141], [5.169, 8.018, 9.336], [3.713, 6.039, 6.313], [9.44, 8.628, 7.977], [3.912, 6.239, 7.917], [5.608, 2.742, 10.559], [4.363, 9.413, 9.612], [3.172, 6.72, 11.496], [8.556, 4.02, 8.738], [9.779, 0.637, 7.926], [4.564, 1.35, 12.507], [9.198, 5.095, 14.098], [2.232, 6.563, 5.92], [0.543, 2.943, 10.065], [5.34, 5.286, 9.848], [9.16, 9.375, 12.15], [8.474, 3.206, 10.123], [10.253, 8.611, 11.205], [7.074, 5.351, 5.49], [8.817, 5.601, 9.061], [10.078, 3.676, 12.29], [9.993, 3.36, 6.253], [0.829, 5.757, 10.58], [2.243, 1.413, 11.295], [3.708, 4.437, 5.965], [0.398, 9.655, 10.091], [3.584, 1.677, 6.573], [1.628, 5.618, 13.234], [7.146, 3.866, 6.159], [3.118, 3.631, 10.312], [3.607, 9.149, 11.076], [8.362, 10.199, 9.849], [3.8, 8.023, 12.292], [5.812, 2.971, 5.928], [4.699, 3.264, 15.554], [0.698, 6.811, 22.983], [7.701, 6.811, 22.976], [4.201, 0.192, 21.506], [5.95, 2.856, 22.606], [7.7, 0.194, 21.507], [5.95, 4.327, 21.213], [9.452, 6.856, 21.02], [9.449, 2.856, 22.613], [0.867, 10.242, 15.564], [4.175, 9.707, 17.319], [7.754, 0.462, 19.426], [0.54, 9.721, 17.528], [5.951, 6.855, 21.02], [9.451, 4.327, 21.222], [4.158, 4.287, 17.09], [5.832, 5.327, 17.668], [4.259, 8.199, 18.75], [7.462, 9.25, 16.584], [7.701, 5.442, 21.503], [7.696, 4.004, 23.033], [0.848, 5.617, 19.339], [0.701, 5.444, 21.509], [7.727, 4.37, 17.849], [5.541, 8.453, 16.233], [7.726, 5.785, 19.397], [0.708, 4.363, 17.708], [2.54, 1.828, 18.897], [2.958, 8.09, 13.724], [7.57, 0.328, 15.346], [2.447, 1.607, 21.024], [2.449, 9.58, 21.222], [9.431, 1.768, 18.952], [0.638, 0.377, 19.336], [0.652, 8.161, 18.926], [0.698, 0.194, 21.509], [5.952, 1.604, 21.023], [5.8, 6.878, 18.959], [2.446, 6.858, 21.025], [0.772, 2.904, 19.125], [4.2, 5.443, 21.504], [4.072, 5.76, 19.445], [4.202, 6.809, 22.979], [7.731, 7.75, 15.124], [9.449, 9.578, 21.217], [4.201, 4.002, 23.032], [4.311, 2.909, 18.629], [5.951, 9.576, 21.216], [6.116, 1.607, 18.927], [9.475, 0.541, 17.328], [9.51, 5.825, 17.54], [0.7, 1.562, 22.984], [9.433, 3.241, 17.365], [9.264, 7.278, 18.905], [2.45, 2.856, 22.609], [7.664, 5.147, 15.946], [7.699, 9.253, 23.034], [0.697, 9.254, 23.034], [9.417, 8.394, 17.036], [2.266, 3.014, 17.038], [2.458, 7.024, 18.87], [2.449, 8.106, 22.61], [4.201, 9.251, 23.033], [0.7, 4.004, 23.036], [7.388, 8.143, 18.48], [7.7, 1.561, 22.983], [2.366, 0.381, 17.462], [4.199, 1.56, 22.978], [2.45, 4.329, 21.22], [9.45, 1.607, 21.026], [5.95, 8.105, 22.606], [9.449, 8.105, 22.606], [0.586, 3.957, 13.932], [4.143, 0.581, 15.651], [2.279, 6.715, 15.386], [5.926, 1.664, 15.557], [9.027, 1.722, 15.714], [0.277, 2.352, 15.08], [6.662, 2.631, 17.176], [4.211, 0.426, 19.286], [7.57, 2.883, 14.556], [1.28, 9.174, 13.937], [6.003, 0.173, 17.403], [4.192, 6.05, 15.362], [9.409, 6.624, 15.572], [0.459, 7.624, 14.864], [2.089, 1.323, 15.461], [6.564, 5.355, 13.669], [7.716, 3.003, 19.353], [2.512, 5.632, 17.344], [5.318, 7.864, 12.816], [5.802, 6.998, 14.552], [2.426, 8.226, 16.9], [0.769, 5.169, 15.678]]}, "run_times": ["melt and quench of 2 cells with the learned potential PET-MAD, 64 runs (166 atoms): 2,265 to 5,915 s each on 4 vCPUs (AMD EPYC, Intel Xeon).", "r²SCAN relaxation, 128 runs (166 atoms): 116 to 1,186 s each on 16 vCPUs (AMD EPYC, Intel Xeon).", "HSE06 single point, 4 runs (166 atoms): 663 to 795 s each on 16 vCPUs (AMD EPYC, Intel Xeon)."]}